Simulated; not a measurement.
{"formula": "TaRh2Pd", "space_group": "P4/mmm", "property": "relaxed structure and formation energy", "method": {"name": "r²SCAN", "program": "dft", "known_error": "On alloys and other crystals with few anions or none in our tests, it missed measured formation enthalpies by 0.05 eV per atom and volumes by 1.5% on average. Its competing phases and elements may have used any of our builds. Put on one zero, their energies agreed within 0.13 meV per atom in nine of ten, but about one magnetic run in fifty ended in another state."}, "notes": ["A learned potential took the relaxation's first steps, and DFT finished it. No distortion of lower symmetry was looked for, except any that an order of spins or orbitals brings, so the crystal may be unstable against one.", "The values with spin–orbit coupling rest on a further run, with no atom moved. All the others leave it out.", "The hull is built from a list of measured and predicted phases of these elements, in the same method. Most of those were relaxed by a learned potential and then loosely by DFT, which in a few left the potential's cell as it was.", "In our tests the cohesive energies of 22 transition metals missed by 0.4 eV per atom on average, and a compound carries its elements' errors in proportion.", "The states at the Fermi level are averaged over about 0.1 eV.", "The formation energy is relative to bcc Ta, fcc Rh and fcc Pd (ferromagnetic in r²SCAN, unlike the real metal; the moments lower that metal by about 10 meV per Pd atom).", "Our list of phases has no other structure of this formula, so none was compared."], "structure": {"cell": {"a": 3.937, "c": 3.784}, "sites": [["Ta", "1a", 0, 0, 0], ["Rh", "2e", 0, 0.5, 0.5], ["Pd", "1c", 0.5, 0.5, 0]], "relaxed_in": "r²SCAN", "before_relaxation": {"source": "a calculated one from the Alexandria database", "space_group": "P4/mmm", "cell": {"a": 3.968, "c": 3.824}, "sites": [["Ta", "1a", 0, 0, 0], ["Rh", "2e", 0, 0.5, 0.5], ["Pd", "1c", 0.5, 0.5, 0]]}}, "values": {"formation_energy_eV_per_atom": -0.561, "energy_above_hull_meV_per_atom": 32, "cohesive_energy_eV_per_atom": 6.3, "band_gap_eV": 0.0, "states_at_fermi_level_per_eV_per_atom": 0.8, "unenhanced_sommerfeld_coefficient_mJ_per_K2_per_mol_of_atoms": 1.9, "density_g_per_cm3": 13.96, "volume_Å3_per_atom": 14.66, "magnetic_order": "none", "list_of_orders": [{"order": "parallel spins", "energy_meV_per_magnetic_atom": -0.5}, {"order": "no moments", "energy_meV_per_magnetic_atom": 0}], "formation_energy_with_spin_orbit_eV_per_atom": -0.562, "band_gap_with_spin_orbit_eV": 0.0, "states_at_fermi_level_with_spin_orbit_per_eV_per_atom": 0.81, "dimensions_of_bonding": 3, "is_polar": false, "nearest_neighbours_Å": {"Rh–Pd": 2.73, "Ta–Rh": 2.73}, "neighbours": {"Ta": "8 Rh at 2.73 Å and 4 Pd at 2.78 Å [cuboctahedron]", "Rh": "4 Ta at 2.73 Å, 4 Pd at 2.73 Å and 4 Rh at 2.78 Å [cuboctahedron]", "Pd": "8 Rh at 2.73 Å and 4 Ta at 2.78 Å [cuboctahedron]"}, "shortest_distances_of_other_pairs_Å": {"Ta–Ta": 3.78, "Pd–Pd": 3.78}, "lowest_mixture_of_other_formulas": [{"formula": "TaRh3", "space_group": "Pm-3m", "share_of_atoms": 0.667, "formation_energy_eV_per_atom": -0.649, "structure_is_from": "the Materials Project"}, {"formula": "TaPd3", "space_group": "I4/mmm", "share_of_atoms": 0.333, "formation_energy_eV_per_atom": -0.481, "structure_is_from": "the Materials Project"}], "energy_above_that_mixture_meV_per_atom": 32}, "notes_on_the_results": {"notes": ["This is the lowest state found from eight collinear starts. The list's distances and energies, per Rh or Pd atom, are from rougher runs with fewer k-points, on the structure relaxed from parallel spins. With the two compared states relaxed and with the full k-points, the lowest of them loses its moments."]}, "run_times": {"relaxation_and_ground_state": ["The learned potential PET-MAD, first guess at the structure, which DFT may not use (4 atoms): 10 s on 4 vCPUs (AMD EPYC).", "r²SCAN single point, 11 runs: from 4 s (4 atoms, 588 k-points, light settings) to 17 s (8 atoms, 300 k-points, spin-polarised, light settings) on 4 vCPUs (AMD EPYC), summing to 1.7 min.", "r²SCAN relaxation, 2 runs (4 atoms, 640 k-points, spin-polarised, 5 steps): 17 to 21 s each on 4 vCPUs (AMD EPYC).", "r²SCAN relaxation, 3 runs (4 atoms, 3,456 k-points): from 11 s (5 steps) to 21 s (spin-polarised, 4 steps) on 16 vCPUs (AMD EPYC), summing to 52 s.", "r²SCAN single point with band energies (4 atoms, 686 k-points, bands at 333 k-points): 8 s on 4 vCPUs (AMD EPYC).", "r²SCAN single point with density of states (4 atoms, 2,304 k-points): 15 s on 4 vCPUs (AMD EPYC).", "r²SCAN+SOC single point with density of states (4 atoms, 2,304 k-points): 16 s on 16 vCPUs (AMD EPYC).", "Together these used 30 vCPU-minutes."]}}